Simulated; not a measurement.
{"formula": "Pd2Pt5Ga", "space_group": "Pbam", "property": "plasma frequency and Fermi velocity", "method": {"name": "r²SCAN", "program": "The DFT code and BoltzTraP2 26.3.1", "known_error": "In our tests on 28 metals, its plasma frequencies missed the measured ones by 13% in the median and were mostly too high, most of all in the magnets Fe and FeSn, at 1.7 and 2.6 times the measured."}, "notes": ["BoltzTraP2 interpolated the bands from 2608 irreducible k-points. The sums over the Fermi surface are at 300 K, without spin–orbit coupling. The plasma frequency is Drude's, unscreened. All electrons are taken to have one mean free path λ, which isn't calculated. Correlations that make electrons heavier are left out."], "values": {"plasma_frequency_eV": 3.57, "rms_fermi_velocity_1e5_m_per_s": 2.65, "resistivity_times_mean_free_path_1e-16_ohm_m2": 12.5, "lowest_plasma_frequency_eV": 2.87, "highest_plasma_frequency_eV": 4.1, "resistivity_times_mean_free_path_along_best_axis_1e-16_ohm_m2": 10.5, "resistivity_times_mean_free_path_along_worst_axis_1e-16_ohm_m2": 15.1}, "structure": {"cell": {"a": 5.5, "b": 10.987, "c": 3.978}, "sites": [["Pd", "4g", 0.22, 0.385, 0], ["Pt", "2b", 0, 0, 0.5], ["Pt", "4g", 0.2224, 0.1312, 0], ["Pt", "4h", 0.0263, 0.7444, 0.5], ["Ga", "2d", 0, 0.5, 0.5]], "relaxed_in": "r²SCAN", "starting_structure": "a calculated one from the Alexandria database"}, "ground_state": {"method": "r²SCAN", "program": "dft", "energy_above_hull_meV_per_atom": 12, "magnetic_order": "none"}, "notes_on_the_results": {"notes": ["The plasma frequency is 4.10 eV along a, 3.61 along b and 2.87 along c, with a root mean square of 3.57. On their own k-mesh, these sums have 1.04 states per eV and atom at the Fermi level.", "The resistivity times λ is 10.5 × 10⁻¹⁶ Ω m² along a, 12.7 along b and 15.1 along c, with a harmonic mean of 12.5."]}, "run_times": {"this_property": ["r²SCAN single point with band energies, 14 runs (16 atoms, 180 k-points): from 15 s (bands at 64 k-points) to 73 s (bands at 522 k-points) on 16 vCPUs (Intel Xeon), summing to 9.4 min.", "BoltzTraP2, band interpolation and Boltzmann transport, 5 runs (16 atoms): from 7 s (16 bands, 64 irreducible k-points) to 46 s (17 bands, 2,608 irreducible k-points) on 4 vCPUs (Intel Xeon), summing to 80 s.", "Together these used 2.6 vCPU-hours."]}}